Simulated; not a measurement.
{"formula": "LuTeI", "space_group": "P3m1", "property": "refractive index and optical absorption", "method": {"name": "r²SCAN with spin–orbit coupling, by independent particles, with the shift that would give HSE06's gap without the coupling, and without excitons, local fields or phonons", "program": "dft", "known_error": "In our tests it missed 15 measured gaps of compounds of Tl, Pb or Bi by 0.4 eV on average, mostly too low, and eight refractive indices were 4% too high."}, "notes": ["Each transition is smeared by 0.1 eV, which limits how well an onset is placed.", "Local fields would lower the index and the absorption most for light polarised perpendicular to its layers. In our tests on four layered semiconductors, that index less the one within the layers was 0.2 to 0.6 too high, so a large birefringence may be half the real one, and a small one many times too small or of the wrong sign.", "The onsets share the error of HSE06's gap. In our tests on 150 semiconductors to which it gave 1 to 4 eV, HSE06 missed the measured gap by 0.3 eV on average, and was up to about 1 eV too narrow in ionic ones.", "The remaining notes are on the crystal's structure and ground state.", "The gap in r²SCAN+rVV10 is typically 20 to 30% too narrow, by our tests.", "With spin–orbit coupling a gap in r²SCAN+rVV10 is usually too narrow, so it needn't be nearer the real one than the gap without."], "caution": "Some of these results are doubtful; see the notes after them.", "values": {"refractive_index_at_long_wavelengths": 2.47, "electronic_permittivity": 6.1, "refractive_index_at_589_nm": 2.69, "refractive_index_at_589_nm_by_polarisation": {"across c": 2.78, "along c": 2.5}, "birefringence_at_long_wavelengths": 0.173, "birefringence_at_589_nm": 0.274, "abbe_number": null, "onset_of_direct_absorption_at_1_per_μm_eV": 3.08, "onset_above_band_gap_eV": 0.82, "onset_of_direct_absorption_at_10_per_μm_eV": 3.12, "direct_absorption_at_589_nm_per_μm": 0, "efficiency_of_an_ideal_solar_cell_0.5_μm_thick_by_direct_absorption_percent": 2.5}, "structure": {"cell": {"a": 4.246, "c": 6.894}, "sites": [["Lu", "1a", 0, 0, 0], ["Te", "1b", "1/3", "2/3", 0.2298], ["I", "1c", "2/3", "1/3", 0.7209]], "relaxed_in": "r²SCAN+rVV10", "starting_structure": "a calculated one from the Alexandria database"}, "ground_state": {"method": "r²SCAN+rVV10", "program": "dft", "energy_above_hull_meV_per_atom": 45, "magnetic_order": "none"}, "notes_on_the_results": {"notes": ["Every transition is moved up by 0.45 eV, which without the coupling would make the least direct gap 3.29 eV, as in HSE06. The coupling narrows r²SCAN's least direct gap by 0.21 eV, to 2.63 eV, which the shift makes 3.08 eV. It narrows r²SCAN's band gap by 0.27 eV, and the same change turns the 2.54 eV in HSE06 into 2.27 eV.", "Up to 10 eV, the mean ε₂, smoothed by 0.1 eV, has peaks of 7.9 at 3.4 eV, 7.9 at 5.7 eV and 7.1 at 7.7 eV.", "The mean index rises by 0.2277 from 656 to 486 nm, for an Abbe number of 7.4, which doesn't count, since with phonons the crystal would absorb some of that light across its indirect gap.", "Sunlight (AM1.5G) offers 9.5 mA/cm² above the band gap of 2.27 eV, of which a film 500 nm thick on a mirror, with no reflection at its front, absorbs 1.4 by direct transitions. With only the radiative loss of a perfect absorber with that gap, a film's efficiency would be 2.5%. With so indirect a gap a real film also absorbs with a phonon's help, as silicon does, and could be far more efficient.", "Without the coupling, by the same functional and shift, absorption would reach 1 per μm at 3.29 eV, which is 0.75 eV above its band gap of 2.54 eV; the index at 589 nm would be 2.66; a film's efficiency would be 1.7%."]}, "run_times": {"this_property": ["r²SCAN single point, 2 runs (3 atoms): 4 s (108 k-points) and 14 s (450 k-points) on 4 vCPUs.", "r²SCAN single point with band energies, 2 runs (3 atoms, 108 k-points): 3 s (bands at 14 k-points) and 13 s (bands at 70 k-points) on 4 vCPUs.", "HSE06 single point with band energies, 2 runs (3 atoms, 108 k-points): 12 s (bands at 1 k-point) and 21 s (bands at 2 k-points) on 16 vCPUs (Intel Xeon).", "r²SCAN+SOC single point with band energies (3 atoms, 108 k-points, with a search for the band edges over many further k-points): 16 s on 4 vCPUs (Intel Xeon).", "r²SCAN+SOC single point with independent-particle optics (3 atoms, 196 k-points, 24,500-point k-mesh for the optics, 108 bands): 7.8 min on 16 vCPUs (Intel Xeon).", "r²SCAN single point with independent-particle optics (3 atoms, 196 k-points, 24,500-point k-mesh for the optics, 54 bands): 1.8 min on 16 vCPUs (Intel Xeon).", "r²SCAN single point with independent-particle optics (3 atoms, 196 k-points, 54 bands, k·p interpolation between the k-points): 18 s on 4 vCPUs (AMD EPYC).", "Together these used 2.8 vCPU-hours."]}}